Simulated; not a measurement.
{"formula": "C14H15N5O4", "space_group": "P-1", "property": "Bader charges", "method": {"name": "r²SCAN+rVV10, with Bader's analysis of the density", "program": "our DFT code", "known_error": "In our tests on over 100 crystals, our DFT code's and VASP's mean charges of an element differed by 0.01 e in the median, and by about 0.3 e at most, in perchlorates, where our DFT code's match a calculation with all the electrons."}, "notes": ["Sites are numbered by element in the order of the structure's list, and are given only where an element's atoms differ by 0.05 e or more.", "A Bader charge is not an oxidation state: in a salt it's usually smaller, and in an alloy it also counts how the atoms share the space.", "Our own script averages the atoms' charges, and gives any maximum of the density on a bond between two like atoms of a non-metal or metalloid to those atoms."], "caution": "The crystal's structure or ground state is in some doubt; see the notes after the results.", "structure": {"cell": {"a": 4.273, "b": 12.724, "c": 13.041, "alpha": 84.15, "beta": 88.78, "gamma": 84.43}, "sites": [["C", "2i", 0.0459, 0.1578, 0.0234], ["C", "2i", 0.094, 0.5842, 0.3065], ["C", "2i", 0.1346, 0.2862, 0.264], ["C", "2i", 0.2966, 0.2331, 0.4903], ["C", "2i", 0.2787, 0.9298, 0.683], ["C", "2i", 0.2887, 0.2984, 0.9282], ["C", "2i", 0.3108, 0.6239, 0.2288], ["C", "2i", 0.3303, 0.9036, 0.5839], ["C", "2i", 0.351, 0.405, 0.9192], ["C", "2i", 0.3636, 0.1979, 0.3033], ["C", "2i", 0.3765, 0.7302, 0.219], ["C", "2i", 0.388, 0.3461, 0.4883], ["C", "2i", 0.4274, 0.2306, 0.8583], ["C", "2i", 0.4507, 0.5572, 0.158], ["H", "2i", 0.0274, 0.5038, 0.3035], ["H", "2i", 0.0439, 0.8705, 0.0454], ["H", "2i", 0.0817, 0.7096, 0.6899], ["H", "2i", 0.0412, 0.2357, 0.4867], ["H", "2i", 0.1276, 0.8482, 0.9146], ["H", "2i", 0.0823, 0.2793, 0.1839], ["H", "2i", 0.2385, 0.3606, 0.2687], ["H", "2i", 0.2652, 0.1113, 0.0477], ["H", "2i", 0.2434, 0.4565, 0.9739], ["H", "2i", 0.2301, 0.935, 0.5106], ["H", "2i", 0.266, 0.7835, 0.2716], ["H", "2i", 0.296, 0.4795, 0.564], ["H", "2i", 0.3668, 0.1885, 0.5634], ["H", "2i", 0.3853, 0.1478, 0.8644], ["H", "2i", 0.4006, 0.4749, 0.1626], ["O", "2i", 0.0334, 0.0276, 0.8035], ["O", "2i", 0.1163, 0.9402, 0.3558], ["O", "2i", 0.0933, 0.2682, 0.0055], ["O", "2i", 0.4141, 0.6179, 0.5729], ["N", "2i", 0.0253, 0.358, 0.6244], ["N", "2i", 0.0534, 0.0105, 0.7131], ["N", "2i", 0.2365, 0.4036, 0.5579], ["N", "2i", 0.4397, 0.1782, 0.4065], ["N", "2i", 0.467, 0.8678, 0.7521]], "relaxed_in": "r²SCAN+rVV10", "starting_structure": "a measured one from the Crystallography Open Database"}, "values": {"mean_charges_e": {"C": 0.41, "H": 0.11, "O": -0.86, "N": -0.79}, "charges_of_unlike_sites_e": {"C1": 0.42, "C2": 0.66, "C3": -0.02, "C4": 0.34, "C5": 0.86, "C6": 0.55, "C7": 0.01, "C8": 0.43, "C9": -0.01, "C10": 1.05, "C11": -0.02, "C12": 1.55, "C13": -0.02, "C14": -0.04, "H1": 0.05, "H2": 0.06, "H3": 0.07, "H4": 0.11, "H5": 0.08, "H6": 0.1, "H7": 0.04, "H8": 0.05, "H9": 0.06, "H10": 0.18, "H11": 0.09, "H12": 0.5, "H13": 0.11, "H14": 0.08, "H15": 0.04, "O1": -0.47, "O2": -0.55, "O3": -1.16, "O4": -1.25, "N1": -0.8, "N2": 0.3, "N3": -0.92, "N4": -1.32, "N5": -1.22}, "mean_basin_volumes_Å3": {"C": 9.1, "H": 5.9, "O": 16.0, "N": 12.0}}, "ground_state": {"method": "r²SCAN+rVV10", "program": "our DFT code", "energy_above_hull_meV_per_atom": 326, "magnetic_order": "none"}, "notes_on_the_results": {"notes": ["The basins leave out 3% of the cell, where the density is under 0.001 electrons per bohr³.", "The remaining notes are on the crystal's structure and ground state.", "In our tests on crystals of molecules, so narrow a gap in r²SCAN+rVV10 was typically 25 to 40% narrower than HSE06's, which may itself be too narrow."]}, "run_times": {"this_property": ["Our DFT code, r²SCAN+rVV10 single point with Bader charges (76 atoms, 64 k-points): 45 s on 16 vCPUs (AMD EPYC)."]}}